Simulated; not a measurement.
{"subject": "Segregation of S in place of Ni to the coincidence interface of NiAl(110) with O-terminated α-quartz SiO2(0001)", "series": ["Guests in place of Ni at the coincidence interface of NiAl(110) with O-terminated α-quartz SiO2(0001), in which the guest changes", "S in place of Ni at the interfaces of NiAl (CsCl type), in which the other material or the faces that meet changes"], "method": "Plane-wave PAW r²SCAN, at a cutoff of 540 eV, with no spin–orbit coupling, zero-point energy or entropy. The periodic cell has 320 sites and one guest for every 1.74 nm² of the interface, 8.6 Å from its images. Its size is fixed, and its second interface, whose atoms are held, is 12.1 Å away across the NiAl. The learned potential PET-MAD proposed forms at the interface from 114 starts. r²SCAN relaxed 6 of those forms, mostly the likeliest to be lowest. The perfect crystal, in a cell of 128 sites, was searched likewise. Throughout, the perfect crystal included, the guest replaces one Ni atom. It may prefer another sort of site, which isn't compared here. A guest beside a vacancy wasn't tried, and a large one may lie lower there. Nor was it tried on the sites of the SiO2 or inside that, where it may lie lower. Relaxations ran to 0.015 eV/Å, looser than the program's default, on 2 k-points with a Gaussian smearing of 0.25 eV. Each energy is a single point on 14 k-points, at a smearing of 0.15 eV, with a search for lower electronic states, extrapolated to no smearing. In those the program solves a few k-points and interpolates to the rest, which isn't its default, and the search's trials take a coarser mesh. The other cells' meshes are about as dense. The other methods are such single points on r²SCAN's lowest structures, scaled to their own volume of NiAl: PBEsol (510 eV, lengths × 0.9993) and RPBE (510 eV, lengths × 1.0186). Neighbours are an element's atoms up to 1.25 times as far as its nearest. A segregation energy is a form's energy less that of the guest's lowest form in the perfect crystal, so a negative one means that the interface binds it. Whether the guest would dissolve or precipitate isn't tested.", "known_errors": "In our tests on 6 cases at interfaces, twice the area moved the lowest segregation energy by 0.04 eV on average (8% of the mean size, and at most 0.11 eV), and the change in the work of separation by 0.07 eV on average (8% of the mean size, and at most 0.18 eV). Harder searches on other potentials found a form over 0.05 eV lower, in the bulk or at the interface, in none of 20 random cases, and on the faces in 4 of 20. None of those tests had a compound wire or SiO2. ", "lab_check": "Too few measurements could be compared to pass or fail our segregation energies at interfaces. Against the only one, a loosely measured enthalpy at Al's interface with Al₂O₃, r²SCAN bound the guest too weakly, by 57% of the measured size.", "clean_interface": {"method": "r²SCAN", "surface_cells_of_wire_and_partner": [15, 8], "angle_between_their_shortest_lattice_vectors_deg": 30.0, "wire_strain_percent": 0, "partner_principal_strains_percent": [2.9, 0.8], "wire_thickness_A": 12.1, "partner_thickness_A": 10.9, "wire_atoms_in_a_full_layer": 30, "wire_atoms_added_at_the_interface": 4, "wires_outer_layers": [{"atoms": 5, "spacing_from_the_partners_first_layer_A": 0.46}, {"atoms": 29, "spacing_from_the_partners_first_layer_A": 2.39}], "pairs_across_the_interface": {"Al-O": {"shortest_A": 1.72, "within_2.24_A": {"pairs_per_nm2": 14.4, "mean_A": 1.88}}, "Al-Si": {"shortest_A": 2.82}, "Ni-O": {"shortest_A": 2.18, "within_2.28_A": {"pairs_per_nm2": 1.1, "mean_A": 2.21}}, "Ni-Si": {"shortest_A": 3.21}}, "work_of_separation_J_m2": 5.68, "parted_face": "The faces keep the interface's own arrangement or number of atoms, so they aren't both perfect.", "work_of_adhesion_against_a_perfect_face_J_m2": 5.0, "work_of_parting_one_layer_within_the_wire_J_m2": 3.37, "bonds_that_the_partners_bare_face_formed_A": {"O-O": [1.44, 1.61, 1.61, 1.61, 1.61, 1.62, 1.62]}, "partner": "Every layer of it has distorted, by 0.31 to 1.19 Å.", "found_by": "learned potentials' searches over translations and the number of the wire's formula units, with the lowest forms relaxed in r²SCAN. The orientation and termination were chosen, and the interface was kept sharp.", "antisites": "The clean interface already has Ni on sites of the crystal's Al (1.3 to 1.6 Å from the plane). Sites here are named by their atoms in the clean cell. So a guest or vacancy in such an atom's place is really on the other sublattice, and its binding includes that antisite's removal, while the other element in its place restores the crystal's order."}, "in_the_perfect_crystal": [{"form": "in place of Ni", "r²SCAN": {"site_without_the_guest": {"neighbours": "8 Al at a mean 2.48 Å and 6 Ni at a mean 2.86 Å", "Voronoi_volume_A3": 11.7}, "guest_to_neighbours_A": {"Al": [2.55, 2.55, 2.55, 2.55, 2.55, 2.55, 2.55, 2.55], "Ni": [2.95, 2.95, 2.95, 2.95, 2.95, 2.95]}, "guest_Voronoi_volume_A3": 12.8, "largest_move_of_the_host_A": 0.09, "guest_Bader_charge_e": -1.79}}], "at_the_interface": [{"form": "in place of Ni, 0.9 Å from the plane", "such_places_per_nm2": 0.57, "r²SCAN": {"site_without_the_guest": {"neighbours": "5 Al at a mean 2.44 Å, 4 Ni at a mean 2.68 Å and 2 O at a mean 2.97 Å", "Voronoi_volume_A3": 14.7}, "guest_off_that_site_A": 1.01, "guest_to_neighbours_A": {"Ni": [2.14], "Al": [2.37, 2.38, 2.83]}, "guest_Voronoi_volume_A3": 18.0, "largest_move_of_the_host_A": 0.2, "guest_Bader_charge_e": -1.3, "segregation_energy_eV": -3.98}}, {"form": "in place of Ni, 1.6 Å from the plane", "such_places_per_nm2": 0.57, "r²SCAN": {"site_without_the_guest": {"neighbours": "5 Ni at a mean 2.43 Å and 5 Al at a mean 2.67 Å", "Voronoi_volume_A3": 14.8}, "guest_to_neighbours_A": {"Ni": [2.26, 2.27, 2.3, 2.36, 2.76], "Al": [2.7, 2.76, 2.97, 3.11, 3.13]}, "guest_Voronoi_volume_A3": 15.8, "largest_move_of_the_host_A": 0.75, "guest_Bader_charge_e": -0.86, "segregation_energy_eV": -3.81}}, {"form": "off its site, on the plane, with one Ni site left empty 2.2 Å away", "such_places_per_nm2": 0.57, "r²SCAN": {"site_without_the_guest": {"neighbours": "1 O at a mean 2.35 Å, 5 Al at a mean 2.46 Å and 5 Ni at a mean 2.73 Å", "Voronoi_volume_A3": 13.6}, "guest_off_that_site_A": 2.2, "guest_to_neighbours_A": {"Ni": [2.16], "Al": [2.22, 2.41], "O": [2.89, 2.94, 2.97, 3.14, 3.29, 3.41, 3.51]}, "guest_Voronoi_volume_A3": 18.2, "largest_move_of_the_host_A": 0.25, "guest_Bader_charge_e": -1.29, "segregation_energy_eV": -3.62}}, {"form": "off its site, 0.2 Å from the plane, with one Ni site left empty 1.6 Å away", "such_places_per_nm2": 0.57, "r²SCAN": {"site_without_the_guest": {"neighbours": "6 Al at a mean 2.44 Å, 4 Ni at a mean 2.80 Å and 3 O at a mean 3.44 Å", "Voronoi_volume_A3": 14.9}, "guest_off_that_site_A": 1.64, "guest_to_neighbours_A": {"Al": [2.25, 2.36], "Ni": [2.27], "O": [2.99, 3.05, 3.07, 3.18, 3.3, 3.37]}, "guest_Voronoi_volume_A3": 18.8, "largest_move_of_the_host_A": 0.38, "guest_Bader_charge_e": -1.37, "segregation_energy_eV": -3.51}}, {"form": "in place of Ni, 0.8 Å from the plane (the roomiest site)", "such_places_per_nm2": 0.57, "r²SCAN": {"site_without_the_guest": {"neighbours": "6 Al at a mean 2.50 Å and 4 Ni at a mean 2.80 Å", "Voronoi_volume_A3": 15.5}, "guest_off_that_site_A": 0.9, "guest_to_neighbours_A": {"Ni": [2.28], "Al": [2.39, 2.44, 2.53]}, "guest_Voronoi_volume_A3": 17.8, "largest_move_of_the_host_A": 0.24, "guest_Bader_charge_e": -1.42, "segregation_energy_eV": -3.33}}, {"form": "off its site, 0.3 Å from the plane, with one Ni site left empty 1.6 Å away", "such_places_per_nm2": 0.57, "r²SCAN": {"site_without_the_guest": {"neighbours": "6 Al at a mean 2.50 Å, 5 Ni at a mean 2.76 Å and 3 O at a mean 3.28 Å", "Voronoi_volume_A3": 13.8}, "guest_off_that_site_A": 1.63, "guest_to_neighbours_A": {"Ni": [2.2], "Al": [2.21, 2.46], "O": [2.71, 3.09, 3.17, 3.32, 3.38]}, "guest_Voronoi_volume_A3": 18.6, "largest_move_of_the_host_A": 0.65, "guest_Bader_charge_e": -1.29, "segregation_energy_eV": -3.13}}], "lowest_form": {"segregation_energy_eV": {"r²SCAN": -3.98, "PBEsol": -3.54, "RPBE": -3.36}, "agreement": "The methods agree on the sign. In r²SCAN, PBEsol and RPBE the interface binds the guest. They span 0.62 eV, or 16% of the largest."}, "cohesion": {"method": "The cell is parted between its two materials by 13 Å of vacuum, with a dipole correction, and relaxed. The change in the work of separation is the guest's energy on the faces less that in its lowest form at the interface (Rice and Wang's measure), so a positive one strengthens it and a negative one embrittles it. This is ideal brittle parting, with no plasticity, and it matters only as far as the guest gathers there. r²SCAN relaxed 10 of the potential's forms on the faces. The two materials stay joined at the cell's second interface.", "lab_check": "This sort missed its lab check, of the sign of a guest's effect on adhesion. With the guest in the lowest form that counted on either face, r²SCAN (in some cases r²SCAN+rVV10) had the right sign in 12 of 13 cases where it lowers a measured adhesion, and in 6 of 11 where it raises one (3 of 11 before we found values on oxides' faces unsound, and stopped counting them). With the guest kept on the wire's face those were 9 of 13 and 9 of 11. Most of the measurements are loose, and a bare face can be far more reactive than a real one.", "doubts": ["The bare oxygen-rich face is far more reactive than a real one, and the lowest way of pairing its oxygens wasn't searched for.", "Some of these results are doubtful; see the notes after them."], "with_the_guest_on_the_face_of_the_wire": {"form": "in place of Ni, 0.4 Å beneath the outermost plane of the face of NiAl, though open to the vacuum", "r²SCAN": {"site_without_the_guest": {"neighbours": "2 Ni at a mean 2.37 Å and 3 Al at a mean 2.50 Å"}, "guest_off_that_site_A": 0.32, "guest_to_neighbours_A": {"Ni": [2.24, 2.24], "Al": [2.43, 2.46]}, "largest_move_of_the_host_A": 0.77, "guest_Bader_charge_e": -1.19, "change_in_work_function_eV": 0.1, "segregation_energy_eV": -5.08}, "change_in_work_of_separation_eV_per_guest": {"r²SCAN": -1.1, "PBEsol": -1.07, "RPBE": -1.01}, "at_this_coverage": {"r²SCAN": {"J_m2": -0.1, "percent_of_the_clean_work": -1.8}}, "agreement": "The methods agree on the sign. In r²SCAN, PBEsol and RPBE it lowers the work of this parting, which may not be the easiest. They span 0.09 eV, or 8% of the largest."}, "with_the_guest_on_the_face_of_the_other_material": "No value is given. That parting may be the easier one.", "notes_on_the_results": {"doubts": ["Relaxed again without the guest, the host of the form on the NiAl ends in another form, 0.59 eV below the clean parted cell in r²SCAN. The guest's energies there count from that host. If it takes that form only once the guest has gone, they're too high by as much.", "A form on the faces that relaxed about 0.6 eV lower isn't counted, since in it the guest or a host's atom moved to the other element's site.", "In r²SCAN, PBEsol and RPBE, on the faces, the cell without the guest is magnetic, and the guest can change its moments.", "The clean NiAl parts more easily within itself, so this isn't where the joint would break, and its own atoms may also gain by staying on the other face.", "So its faces are metastable, and the value of a guest that disturbs them is unsure by up to about 1.0 eV."]}}, "structure": {"about": "The lowest form at the interface, relaxed in r²SCAN, in Å, from the guest outwards. The interface is normal to z.", "cell": [[8.591, 0.0, 0.0], [0.0, 20.248, 0.0], [-0.206, -1.118, 22.998]], "atoms": "S 0.00 0.00 0.00; Ni -0.68 1.90 -0.72; Al -0.74 -2.25 0.08; Al -0.71 -0.16 -2.27; Al 2.06 1.91 -0.29; O 2.18 1.45 1.42; O 0.95 -2.60 1.08; O -2.25 -1.74 1.14; Al 2.17 -0.24 -2.30; Al 2.23 -2.31 -0.29; Ni 0.86 1.85 -2.61; Ni 0.74 -2.28 -2.34; O -1.65 0.29 2.92; Si -2.82 -0.49 2.09; O -3.56 0.53 1.03; Si 1.52 2.23 2.62; Ni 3.76 -0.35 -0.42; Al -0.70 3.59 1.06; Ni -2.08 -2.26 -2.28; Ni -2.25 1.81 -2.56; Al -3.43 1.85 -0.23; O 0.83 1.21 3.69; Ni 0.78 3.90 -0.81; O 0.54 3.43 2.27; Al -3.50 -0.25 -2.38; Si -0.64 0.64 4.16; Al -3.50 -2.42 -0.19; Si 1.42 -3.22 2.57; O -2.08 3.22 2.09; Ni 0.75 -0.23 -4.31; Ni 0.69 -4.33 -0.54; O 2.22 -2.00 3.28; Ni -2.19 3.79 -0.83; Ni 3.61 1.70 -2.23; Al -0.70 3.79 -2.62; Ni -2.03 -4.34 -0.57; Ni 3.63 -2.22 -2.30; O 0.04 -3.57 3.32; Ni -2.10 -0.22 -4.41; Al -0.69 1.80 -4.53; Al -0.68 -2.23 -4.34; Al -0.66 -4.28 -2.44; O -0.45 -0.74 4.96; O -3.84 -1.21 3.15; Al 2.23 3.82 -2.64; Ni 3.56 3.87 -0.63; Al 2.18 -2.25 -4.35; O 2.87 3.30 3.11; Al 2.22 1.78 -4.54; Al 2.16 -4.31 -2.40; O -1.26 1.75 5.17; Ni 3.60 -4.33 -0.55; O 2.33 -4.51 2.50; Ni 3.62 -0.25 -4.39; Al 3.23 4.42 1.60; Si 3.58 -1.78 4.14; Ni -0.81 5.77 -0.42; Al -3.65 3.82 -2.64; Si -2.69 4.46 2.85; Al -3.52 -2.24 -4.35; Ni 0.77 3.81 -4.62; Al -3.53 -4.28 -2.40; Al -3.60 1.79 -4.54; Si -1.02 -4.30 4.28; Ni 0.74 -4.28 -4.43; Al 2.01 5.91 -0.24; O -2.33 -4.70 3.42; O 3.34 -0.67 5.29; Al -0.62 -6.31 -0.36; Ni -2.16 3.84 -4.59; Ni 0.74 5.84 -2.46; Si -0.99 -1.81 6.06; O -1.42 -3.21 5.39; Ni -2.10 -4.28 -4.37; O 2.19 5.88 1.73; O 3.59 1.94 5.10; O -1.48 5.56 3.14; Al -0.69 -0.21 -6.51; O -3.41 3.95 4.22; Ni 2.15 -6.33 -0.53; Ni -2.18 5.82 -2.54; Al -3.42 5.79 -0.15; Al 2.80 -5.91 1.61; Ni 0.70 -2.21 -6.35; O -3.80 5.24 1.97; Si 3.70 3.42 4.55; Al 2.16 -0.21 -6.45; Ni 0.71 -6.30 -2.48; O -0.59 4.32 5.27; Ni 0.73 1.79 -6.59; Si -0.97 3.01 6.15; O 3.89 -3.19 4.89; Si 3.43 0.69 6.12; Ni -2.06 -2.24 -6.36; Ni 3.58 3.84 -4.72; Ni -2.12 -6.31 -2.43; Ni 3.62 -4.26 -4.38; Ni -2.10 1.80 -6.60; Al -3.56 -6.32 -0.16; Ni 3.59 5.88 -2.38; O -2.32 -1.29 6.79; Si -0.56 5.72 4.51; O 2.05 0.84 6.96; Al -3.51 -0.22 -6.49; O 0.20 -2.02 7.11; O -3.96 -6.02 1.71; Al -0.69 5.84 -4.50; Si -2.91 -6.14 2.96; O 0.94 6.13 4.07; Al -1.19 7.17 1.51; O -0.42 -5.62 5.00; O 0.32 2.78 7.10; Ni 3.64 -2.25 -6.34; Si 1.56 6.95 2.80; Al 2.16 5.85 -4.48; Ni 3.66 -6.29 -2.45; Al -0.69 3.82 -6.63; Al -0.66 -4.27 -6.43; O 3.04 4.52 5.52; Ni 3.62 1.78 -6.63; O -1.74 -7.11 2.58; Al -0.70 -6.32 -4.47; Ni 0.65 7.93 -0.44; Al 2.16 -4.26 -6.38; Al 2.13 3.81 -6.68; Al 2.18 -6.29 -4.43; O 0.39 7.73 2.06; O -2.33 3.26 7.00; O -3.85 0.78 7.06; Si 3.40 -4.30 5.98; O 2.22 -3.71 6.91; Ni -2.17 7.87 -0.58; Al -0.69 7.81 -2.43; O 2.81 -5.65 5.26; Al -3.59 5.86 -4.51; Si 1.41 1.95 7.94; O 2.49 -7.35 3.11; Si -2.88 -0.23 7.86; Ni 0.67 -8.39 -0.44; Al -3.54 3.81 -6.65; Al -3.51 -4.27 -6.39; Al -3.53 -6.31 -4.43; Al 2.15 7.87 -2.35; Si 1.32 -2.82 7.93; Ni -2.05 -8.27 -0.62; O 0.35 -8.37 1.71; Ni 0.70 -0.22 -8.65; Ni 3.70 7.87 -0.53; O -2.27 8.01 2.58; Al -0.64 -8.35 -2.48; O -1.62 0.46 8.57; Ni 0.73 5.84 -6.52; O -3.74 -6.80 4.18; Al -0.67 1.80 -8.61; O -1.26 6.87 5.39; Al 2.15 -2.24 -8.26; Al -0.68 -2.25 -8.51; Al -1.46 -8.57 1.70; Al 2.14 -8.28 -2.36; Ni -2.03 -0.23 -8.75; Al -3.57 7.86 -2.48; Ni -2.13 5.84 -6.52; Si 3.31 -7.03 4.57; Ni 0.75 7.87 -4.40; Ni 0.71 -6.30 -6.47; Al 2.19 1.77 -8.62; O 2.66 7.99 3.35; Ni 3.63 -8.31 -0.56; O 2.24 -1.68 8.65; Si -0.66 -6.77 6.11; O -3.90 -4.70 6.86; Ni 3.62 -0.26 -8.48; Si 1.63 -8.77 2.59; Si 3.58 5.86 6.27; Al -3.46 -2.27 -8.33; Ni -2.12 7.89 -4.45; Ni -2.12 -6.31 -6.51; O 2.66 2.80 8.50; O 0.69 1.36 9.25; Al -3.57 -8.33 -2.44; Ni 3.55 5.85 -6.52; Ni 0.76 -8.32 -4.45; Al -3.55 1.78 -8.64; Si -2.85 4.43 8.01; Ni 0.75 -4.30 -8.54; Ni -2.00 -4.25 -8.40; O 4.08 6.99 5.23; Ni 0.65 3.85 -8.82; Ni 3.54 7.87 -4.40; Ni -2.12 -8.36 -4.43; Ni 3.67 -6.28 -6.42; O -1.96 -6.45 7.00; Ni -2.07 3.83 -8.75; O -3.74 5.50 7.18; O -3.79 -0.87 9.00; O 0.61 -3.75 9.05; O -1.91 -4.36 8.61; O 2.33 6.41 7.10; O 0.67 -6.88 7.04; O -0.87 -8.23 5.43; Si -0.68 0.75 9.86; Al -0.76 9.88 -0.51; Ni 3.55 -4.24 -8.28; Si -2.86 -5.42 7.86; Ni 3.58 -8.30 -4.40; O -1.51 5.10 8.57; Al 2.26 9.87 0.02; Ni 3.60 3.81 -8.68; Ni 0.82 9.89 -2.32; Si 3.60 8.39 4.60; Al -0.69 7.88 -6.47; O 2.51 -9.77 1.72; O 1.07 -9.38 4.01; Si -2.71 9.47 2.94; Si 3.59 -1.76 9.53; Si -1.05 8.12 6.38; Al -0.72 5.90 -8.53; Ni -2.18 9.88 -2.44; O -3.09 -9.82 1.68; Al 2.14 7.88 -6.49; O -1.43 -9.77 3.36; O 3.26 -8.31 5.53; Al -3.48 9.96 -0.09; Ni 1.00 -2.36 -10.25; Al -0.69 -8.33 -6.48; Al 2.13 5.86 -8.54; Al -0.72 -6.31 -8.50; Si -0.40 -9.55 4.64; Al 2.23 -6.26 -8.32; Si -0.80 -4.11 9.80; Ni 0.85 1.81 -10.50; O -3.76 3.94 9.24; Al 2.18 -8.32 -6.44; O 0.03 7.72 7.49; Ni 3.59 9.91 -2.28; Al -3.59 7.87 -6.45; O -0.17 -0.47 10.80; Al 2.26 -0.36 -10.59; Ni -2.10 1.67 -10.50; Al -0.66 9.89 -4.41; Si 1.31 7.05 8.18; O 4.07 -3.28 9.55; Si 3.55 3.13 9.82; Al -3.60 5.85 -8.46; O -0.50 9.39 5.55; O -3.80 9.38 4.13; Ni 3.62 -2.34 -10.05; O 0.87 5.89 9.20; Ni -2.35 -2.37 -10.44; Al 2.16 9.91 -4.37; Al -0.65 -0.52 -11.02; Al -3.56 -8.32 -6.42; O -1.50 1.73 10.86; Al -3.53 -6.23 -8.53; Al -3.63 -0.28 -10.59; O -1.30 -2.90 10.77; O 2.84 9.26 5.74; Si -0.58 5.47 9.83; O -2.47 8.49 7.05; Ni 3.56 1.91 -10.61; Al -3.60 9.89 -4.42; Si 1.22 -7.97 8.10; Al -0.75 -4.41 -10.56; O -3.68 -6.28 8.97; O 3.32 -1.14 11.05; Al 2.14 3.94 -10.71; Ni -3.56 -4.41 -10.15; O -0.32 4.22 10.85; Ni 0.70 7.93 -8.58; Al -0.71 4.07 -10.97; Al 2.40 -4.38 -10.64; O -4.38 1.96 10.76; O 2.51 -7.39 8.85; Ni -2.16 7.89 -8.51; Ni 0.77 9.90 -6.47; O 2.59 3.87 10.92; Al -3.51 3.84 -10.69; Ni 0.83 -8.31 -8.52; Ni -2.13 9.89 -6.42; Si 3.10 -9.59 6.51; O 1.74 -9.32 7.37; O -0.64 -5.43 10.71; Ni 0.94 -6.33 -10.20; Ni 0.68 6.11 -10.40; Ni -2.23 -8.29 -8.52; Ni 3.58 7.84 -8.52; Ni -2.31 5.96 -10.35; Ni 3.55 9.90 -6.40; O 0.01 -8.31 9.11; Ni 3.63 -8.26 -8.40; O 2.05 8.25 8.96; O 3.03 -5.58 10.62; Ni 3.63 5.92 -10.39; Al -4.37 -4.23 10.95; Si 3.67 -6.86 9.82; O -1.25 6.70 10.60; Ni 3.43 -6.56 -10.28; Si -3.13 9.46 8.16; O -4.15 -9.74 7.44; Al -0.72 9.95 -8.38; O -3.96 8.61 9.25; Al -0.65 -8.23 -10.40; Al 2.23 9.94 -8.55; Al -0.88 8.06 -10.67; Al -3.61 9.88 -8.34; Al 2.19 8.02 -10.57; Si 3.21 8.52 10.02; O -1.88 -10.08 8.92; O 3.28 7.26 11.08; Si -0.90 -9.33 9.95; Al -3.69 8.08 -10.61; Al -3.23 -7.84 -10.99; Al 1.97 -8.40 -11.04; O 4.19 -7.96 10.87; O -1.84 -8.66 11.13; Ni 0.58 9.89 -10.30; Ni -2.22 10.06 -10.21; O 0.14 -10.11 10.98; O 2.87 -10.38 10.83; Ni 4.00 10.55 -10.32"}, "run_times": ["relaxations with the learned potential PET-MAD, which propose the guest's sites, 3 runs (128 to 320 atoms): 87 to 5,012 s each on 16 vCPUs (AMD EPYC).", "r²SCAN relaxation, 5 runs (128 atoms): 140 to 348 s each on 8 vCPUs (AMD EPYC).", "r²SCAN single point, with a search for lower electronic states, in the DFT code, 3 runs (128 to 320 atoms): 41 to 676 s each on one H100.", "r²SCAN single point, with a search for lower electronic states, in the DFT code (128 atoms): 356 s on 16 vCPUs (AMD EPYC).", "PBEsol stresses of the perfect crystal, for its lattice, in the DFT code (2 atoms): 5 s on 16 vCPUs (AMD EPYC).", "PBEsol single point, with a search for lower electronic states, in the DFT code (128 atoms): 113 s on 16 vCPUs (AMD EPYC).", "PBEsol single point, with a search for lower electronic states, in the DFT code, 5 runs (128 to 320 atoms): 19 to 133 s each on one H200.", "RPBE stresses of the perfect crystal, for its lattice, in the DFT code (2 atoms): 7 s on 16 vCPUs (AMD EPYC).", "RPBE single point, with a search for lower electronic states, in the DFT code (128 atoms): 121 s on 16 vCPUs (AMD EPYC).", "RPBE single point, with a search for lower electronic states, in the DFT code, 3 runs (128 to 320 atoms): 23 to 166 s each on one H100.", "r²SCAN relaxation, 26 runs (320 atoms): 14 to 118 s each on one H200.", "r²SCAN single point, with a search for lower electronic states, in the DFT code, 9 runs (320 atoms): 95 to 514 s each on one H200.", "RPBE single point, with a search for lower electronic states, in the DFT code, 4 runs (320 atoms): 40 to 150 s each on one H200.", "r²SCAN relaxation, 4 runs (320 atoms): 74 to 100 s each on one H100.", "PBEsol single point, with a search for lower electronic states, in the DFT code, 2 runs (320 atoms): 131 to 144 s each on one H100."]}